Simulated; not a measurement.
{"material": "CuAu(101) on Pd₂Si(10−11) (Fe₂P structure)", "family": "metal films on silicides and a germanide", "design": {"metal": "CuAu(101)", "substrate": "Pd2Si(10-11)"}, "interface": "CuAu(101) on Pd₂Si(10−11) (Fe₂P structure)", "metal_structure": "L1₀", "model": "A clean film on a clean face, at 0 K. It is strained to a common cell with at least six of its atoms to a layer, and never to a smaller one or a multiple of that, even where the two lattices match, so it usually meets the face at many different sites. The work of adhesion is the work to part them, or twice the metal's surface energy if that is less. The contact angle follows from it by the Young–Dupré equation.", "method": "r²SCAN+rVV10 with PAW at 450 eV, in the DFT code. The learned potential PET-MAD searched for the face's reconstruction and the film's placing, and DFT relaxed the lowest that it found, with the ceramic's lower half held and the film's outer layers rigid. There is no dipole correction. Each material's crystal and surface energy, and an insulator's band edges, were calculated once beforehand, and aren't among this design's timed runs.", "check_against_measurements": {"summary": "No measurement of wetting was found for these crystals, so the values are unchecked. On insulating oxides and halides, the same method's changes were 0.73 J/m² off, against 0.84 for predicting none.", "properties": {}}, "warnings": ["The film is perfectly ordered, and none of its elements is let gather at a face. Its contact angle is only formal."], "work_of_adhesion_J_per_m2": 2.28, "work_to_part_J_per_m2": 2.28, "work_to_part_before_sides_relax_J_per_m2": 2.63, "work_to_part_by_PET_MAD_J_per_m2": 1.76, "given_back_as_sides_relax_J_per_m2": {"film": 0.25, "ceramic": 0.1}, "contact_angle_degrees": 52, "metal_surface_energy_J_per_m2": 1.41, "ceramic_surface_energy_mean_of_both_faces_J_per_m2": 1.93, "first_layer_above_highest_ceramic_atom_angstrom": 1.82, "first_layer_to_nearest_ceramic_atom": {"Au–Pd": {"least_angstrom": 2.57, "mean_angstrom": 2.79, "film_atoms": 10, "film_atoms_near_the_least": 7, "near_means_within_angstrom": 0.35}, "Au–Si": {"least_angstrom": 2.44, "mean_angstrom": 2.92, "film_atoms": 10, "film_atoms_near_the_least": 5, "near_means_within_angstrom": 0.35}, "Cu–Pd": {"least_angstrom": 2.42, "mean_angstrom": 2.65, "film_atoms": 10, "film_atoms_near_the_least": 8, "near_means_within_angstrom": 0.35}, "Cu–Si": {"least_angstrom": 2.35, "mean_angstrom": 3.0, "film_atoms": 10, "film_atoms_near_the_least": 3, "near_means_within_angstrom": 0.35}}, "in_the_top_angstrom_of_a_cell_of_the_bare_face": "2 Pd and 2 Si", "area_angstrom2": 127.7, "film_principal_strains": [0.0206, -0.0307], "angle_as_laid_between_film_shortest_in_plane_bond_and_face_shortest_repeat_degrees": 30.2, "k_mesh": [4, 2, 1], "crystals": ["Pd₂Si is indexed in P-62m, with a = 6.460 Å, c = 3.479 Å, as DFT relaxed it. It started from the Crystallography Open Database's entry 9017376, which PET-MAD relaxed first.", "CuAu is indexed in P4/mmm, with a = 2.845 Å, c = 3.533 Å, as DFT relaxed it. It started from the Crystallography Open Database's entry 9004223, which PET-MAD relaxed first."], "structure_relaxed_by_PET_MAD": {"cell_angstrom": [[-4.493, 5.801, 0.0], [-13.025, -11.601, 0.0], [0.0, 0.0, 27.715]], "elements": ["Pd", "Pd", "Pd", "Pd", "Pd", "Pd", "Pd", "Pd", "Pd", "Si", "Si", "Si", "Pd", "Pd", "Pd", "Si", "Si", "Si", "Si", "Si", "Si", "Pd", "Pd", "Pd", "Pd", "Pd", "Pd", "Pd", "Pd", "Pd", "Pd", "Pd", "Pd", "Pd", "Pd", "Pd", "Si", "Si", "Si", "Pd", "Pd", "Pd", "Si", "Si", "Si", "Si", "Si", "Si", "Pd", "Pd", "Pd", "Pd", "Pd", "Pd", "Pd", "Pd", "Pd", "Pd", "Pd", "Pd", "Pd", "Pd", "Pd", "Si", "Si", "Si", "Pd", "Pd", "Pd", "Si", "Si", "Si", "Si", "Si", "Si", "Pd", "Pd", "Pd", "Pd", "Pd", "Pd", "Cu", "Cu", "Cu", "Cu", "Cu", "Cu", "Cu", "Cu", "Cu", "Cu", "Au", "Au", "Au", "Au", "Au", "Au", "Au", "Au", "Au", "Au", "Cu", "Cu", "Cu", "Cu", "Cu", "Cu", "Cu", "Cu", "Cu", "Cu", "Au", "Au", "Au", "Au", "Au", "Au", "Au", "Au", "Au", "Au", "Cu", "Cu", "Cu", "Cu", "Cu", "Cu", "Cu", "Cu", "Cu", "Cu", "Au", "Au", "Au", "Au", "Au", "Au", "Au", "Au", "Au", "Au", "Cu", "Cu", "Cu", "Cu", "Cu", "Cu", "Cu", "Cu", "Cu", "Cu", "Au", "Au", "Au", "Au", "Au", "Au", "Au", "Au", "Au", "Au"], "positions_angstrom": [[-10.584, -0.358, 5.5], [-13.428, -6.158, 5.5], [-3.247, -0.358, 5.5], [-15.764, -4.524, 5.825], [-5.583, 1.277, 5.825], [-8.427, -4.524, 5.825], [-11.185, -4.386, 6.166], [-14.029, -10.186, 6.166], [-8.341, 1.415, 6.166], [-9.874, -2.426, 6.376], [-12.718, -8.227, 6.376], [-7.03, 3.374, 6.376], [-12.352, -1.913, 6.878], [-15.196, -7.713, 6.878], [-5.015, -1.913, 6.878], [-13.469, -4.127, 6.707], [-3.288, 1.673, 6.707], [-6.132, -4.127, 6.707], [-9.772, -5.986, 7.255], [-17.109, -5.986, 7.255], [-6.928, -0.186, 7.255], [-10.565, -8.22, 7.457], [-4.877, 3.381, 7.457], [-7.721, -2.42, 7.457], [-9.458, -0.333, 8.05], [-12.302, -6.134, 8.05], [-2.121, -0.333, 8.05], [-15.016, -5.309, 8.306], [-4.834, 0.491, 8.306], [-7.678, -5.309, 8.306], [-10.018, -3.676, 8.591], [-12.862, -9.477, 8.591], [-7.174, 2.124, 8.591], [-12.799, -3.565, 9.062], [-2.618, 2.236, 9.062], [-5.462, -3.565, 9.062], [-11.46, -1.576, 9.264], [-14.304, -7.376, 9.264], [-4.123, -1.576, 9.264], [-9.581, -6.917, 9.722], [-3.883, 4.701, 9.697], [-6.721, -1.119, 9.739], [-10.642, -9.125, 9.78], [-4.946, 2.451, 9.763], [-7.797, -3.325, 9.789], [-11.5, -5.24, 10.276], [-1.302, 0.577, 10.257], [-8.646, 0.584, 10.262], [-9.439, -1.682, 10.641], [-12.302, -7.495, 10.642], [-2.104, -1.704, 10.555], [-13.997, -5.28, 10.937], [-3.823, 0.476, 10.946], [-6.67, -5.296, 10.928], [-12.21, -10.322, 11.137], [-6.546, 1.28, 11.129], [-9.382, -4.554, 11.138], [-11.733, -3.205, 11.733], [-14.532, -9.006, 11.754], [-4.355, -3.136, 11.738], [-9.97, -8.51, 12.14], [-4.206, 3.077, 12.032], [-7.084, -2.73, 12.159], [-8.488, -6.697, 12.024], [-15.842, -6.654, 12.011], [-5.708, -0.804, 12.1], [-8.172, -0.198, 12.965], [-11.139, -6.0, 12.883], [-0.948, -0.285, 12.711], [-9.404, -2.822, 12.887], [-12.266, -8.556, 13.003], [-6.555, 3.14, 12.873], [-13.127, -4.48, 13.273], [-2.834, 1.327, 13.291], [-5.725, -4.587, 13.164], [-10.906, -1.081, 13.252], [-13.793, -6.819, 13.246], [-3.631, -0.966, 13.348], [-15.657, -4.811, 13.586], [-5.397, 1.162, 13.543], [-8.264, -4.856, 13.576], [-16.694, -9.982, 15.534], [-7.725, -1.5, 15.317], [-3.428, -1.423, 15.795], [-16.568, -6.705, 15.298], [-12.067, -4.233, 15.39], [-7.509, -4.138, 15.795], [-7.617, 1.58, 15.277], [-12.075, -7.288, 15.287], [-12.121, -1.228, 15.559], [-12.28, -9.828, 15.665], [-5.637, -0.14, 15.767], [-9.891, -2.872, 15.337], [-5.419, -2.794, 14.806], [-5.618, 3.305, 15.318], [-14.177, -5.665, 15.752], [-9.929, -5.751, 15.514], [-9.777, 0.138, 15.521], [-14.556, -8.456, 15.371], [-9.751, -8.574, 15.183], [-14.422, -11.294, 15.402], [-5.282, 1.608, 17.696], [-9.621, -1.369, 17.69], [-5.165, -1.376, 17.873], [-18.362, -7.014, 17.652], [-13.976, -4.11, 17.781], [-9.516, -4.223, 17.707], [-5.183, -4.075, 17.608], [-13.945, -7.167, 17.807], [-9.464, -7.128, 17.7], [-13.916, -9.916, 17.71], [-3.046, 0.209, 17.814], [-7.374, -2.67, 17.818], [-7.417, 3.001, 17.828], [-16.193, -8.484, 17.713], [-11.768, -5.664, 17.71], [-7.269, -5.677, 17.84], [-7.537, 0.17, 17.745], [-11.668, -8.489, 17.761], [-11.75, -2.802, 17.697], [-16.17, -5.604, 17.775], [-15.81, -9.988, 19.999], [-7.142, -1.287, 19.999], [-2.74, -1.287, 19.999], [-15.856, -7.088, 19.999], [-11.499, -4.188, 19.999], [-7.097, -4.188, 19.999], [-7.188, 1.613, 19.999], [-11.454, -7.088, 19.999], [-11.544, -1.287, 19.999], [-15.901, -4.188, 19.999], [-4.964, 0.163, 19.999], [-9.32, -2.737, 19.999], [-4.918, -2.737, 19.999], [-18.034, -8.538, 19.999], [-13.677, -5.638, 19.999], [-9.275, -5.638, 19.999], [-9.366, 0.163, 19.999], [-13.632, -8.538, 19.999], [-13.723, -2.737, 19.999], [-13.586, -11.438, 19.999], [-4.517, 1.613, 22.215], [-8.874, -1.287, 22.215], [-4.472, -1.287, 22.215], [-17.588, -7.088, 22.215], [-13.231, -4.188, 22.215], [-8.829, -4.188, 22.215], [-8.92, 1.613, 22.215], [-13.186, -7.088, 22.215], [-8.783, -7.088, 22.215], [-13.14, -9.988, 22.215], [-15.319, -11.438, 22.215], [-6.65, -2.737, 22.215], [-6.741, 3.063, 22.215], [-15.364, -8.538, 22.215], [-11.007, -5.638, 22.215], [-11.098, 0.163, 22.215], [-6.696, 0.163, 22.215], [-10.962, -8.538, 22.215], [-11.053, -2.737, 22.215], [-15.41, -5.638, 22.215]]}, "structure_relaxed_by_DFT": {"cell_angstrom": [[-4.493, 5.801, 0.0], [-13.025, -11.601, 0.0], [0.0, 0.0, 27.715]], "elements": ["Pd", "Pd", "Pd", "Pd", "Pd", "Pd", "Pd", "Pd", "Pd", "Si", "Si", "Si", "Pd", "Pd", "Pd", "Si", "Si", "Si", "Si", "Si", "Si", "Pd", "Pd", "Pd", "Pd", "Pd", "Pd", "Pd", "Pd", "Pd", "Pd", "Pd", "Pd", "Pd", "Pd", "Pd", "Si", "Si", "Si", "Pd", "Pd", "Pd", "Si", "Si", "Si", "Si", "Si", "Si", "Pd", "Pd", "Pd", "Pd", "Pd", "Pd", "Pd", "Pd", "Pd", "Pd", "Pd", "Pd", "Pd", "Pd", "Pd", "Si", "Si", "Si", "Pd", "Pd", "Pd", "Si", "Si", "Si", "Si", "Si", "Si", "Pd", "Pd", "Pd", "Pd", "Pd", "Pd", "Cu", "Cu", "Cu", "Cu", "Cu", "Cu", "Cu", "Cu", "Cu", "Cu", "Au", "Au", "Au", "Au", "Au", "Au", "Au", "Au", "Au", "Au", "Cu", "Cu", "Cu", "Cu", "Cu", "Cu", "Cu", "Cu", "Cu", "Cu", "Au", "Au", "Au", "Au", "Au", "Au", "Au", "Au", "Au", "Au", "Cu", "Cu", "Cu", "Cu", "Cu", "Cu", "Cu", "Cu", "Cu", "Cu", "Au", "Au", "Au", "Au", "Au", "Au", "Au", "Au", "Au", "Au", "Cu", "Cu", "Cu", "Cu", "Cu", "Cu", "Cu", "Cu", "Cu", "Cu", "Au", "Au", "Au", "Au", "Au", "Au", "Au", "Au", "Au", "Au"], "positions_angstrom": [[-10.584, -0.358, 5.5], [-13.428, -6.158, 5.5], [-3.247, -0.358, 5.5], [-15.764, -4.524, 5.825], [-5.583, 1.277, 5.825], [-8.427, -4.524, 5.825], [-11.185, -4.386, 6.166], [-14.029, -10.186, 6.166], [-8.341, 1.415, 6.166], [-9.874, -2.426, 6.376], [-12.718, -8.227, 6.376], [-7.03, 3.374, 6.376], [-12.352, -1.913, 6.878], [-15.196, -7.713, 6.878], [-5.015, -1.913, 6.878], [-13.469, -4.127, 6.707], [-3.288, 1.673, 6.707], [-6.132, -4.127, 6.707], [-9.772, -5.986, 7.255], [-17.109, -5.986, 7.255], [-6.928, -0.186, 7.255], [-10.565, -8.22, 7.457], [-4.877, 3.381, 7.457], [-7.721, -2.42, 7.457], [-9.458, -0.333, 8.05], [-12.302, -6.134, 8.05], [-2.121, -0.333, 8.05], [-15.016, -5.309, 8.306], [-4.834, 0.491, 8.306], [-7.678, -5.309, 8.306], [-10.018, -3.676, 8.591], [-12.862, -9.477, 8.591], [-7.174, 2.124, 8.591], [-12.799, -3.565, 9.062], [-2.618, 2.236, 9.062], [-5.462, -3.565, 9.062], [-11.46, -1.576, 9.264], [-14.304, -7.376, 9.264], [-4.123, -1.576, 9.264], [-9.587, -6.905, 9.723], [-3.879, 4.717, 9.69], [-6.718, -1.108, 9.732], [-10.646, -9.103, 9.765], [-4.945, 2.461, 9.739], [-7.798, -3.306, 9.762], [-11.486, -5.226, 10.275], [-1.284, 0.585, 10.237], [-8.627, 0.595, 10.268], [-9.434, -1.663, 10.616], [-12.302, -7.467, 10.622], [-2.094, -1.694, 10.52], [-13.992, -5.247, 10.934], [-3.808, 0.482, 10.939], [-6.657, -5.284, 10.922], [-12.196, -10.301, 11.126], [-6.521, 1.294, 11.118], [-9.361, -4.54, 11.122], [-11.727, -3.16, 11.703], [-14.535, -8.977, 11.714], [-4.332, -3.103, 11.718], [-9.996, -8.463, 12.15], [-4.229, 3.102, 11.996], [-7.092, -2.716, 12.124], [-8.46, -6.685, 11.996], [-15.85, -6.635, 11.99], [-5.715, -0.784, 12.094], [-8.181, -0.178, 12.904], [-11.175, -5.912, 12.842], [-0.999, -0.222, 12.632], [-9.412, -2.818, 12.868], [-12.307, -8.552, 12.976], [-6.572, 3.189, 12.85], [-13.158, -4.435, 13.23], [-2.84, 1.382, 13.265], [-5.702, -4.55, 13.139], [-10.884, -1.052, 13.238], [-13.802, -6.788, 13.213], [-3.655, -0.923, 13.348], [-15.673, -4.791, 13.572], [-5.416, 1.21, 13.53], [-8.268, -4.847, 13.553], [-16.712, -10.01, 15.489], [-7.762, -1.493, 15.256], [-3.471, -1.424, 15.75], [-16.581, -6.698, 15.232], [-12.039, -4.274, 15.287], [-7.512, -4.118, 15.738], [-7.669, 1.626, 15.145], [-12.076, -7.325, 15.191], [-12.134, -1.28, 15.493], [-12.325, -9.832, 15.614], [-5.683, -0.115, 15.715], [-9.898, -2.875, 15.314], [-5.483, -2.751, 14.771], [-5.635, 3.308, 15.317], [-14.159, -5.692, 15.697], [-9.923, -5.795, 15.458], [-9.801, 0.153, 15.484], [-14.592, -8.482, 15.278], [-9.767, -8.631, 15.238], [-14.445, -11.324, 15.344], [-5.306, 1.616, 17.624], [-9.655, -1.372, 17.629], [-5.196, -1.385, 17.78], [-18.38, -7.001, 17.604], [-14.0, -4.106, 17.695], [-9.538, -4.234, 17.62], [-5.219, -4.04, 17.531], [-13.983, -7.186, 17.732], [-9.484, -7.151, 17.642], [-13.947, -9.915, 17.62], [-3.07, 0.21, 17.74], [-7.408, -2.662, 17.745], [-7.432, 3.004, 17.749], [-16.215, -8.484, 17.625], [-11.798, -5.678, 17.612], [-7.295, -5.684, 17.74], [-7.589, 0.182, 17.642], [-11.699, -8.493, 17.688], [-11.766, -2.823, 17.614], [-16.181, -5.6, 17.684], [-15.802, -9.984, 19.891], [-7.134, -1.283, 19.891], [-2.732, -1.283, 19.891], [-15.848, -7.084, 19.891], [-11.491, -4.183, 19.891], [-7.089, -4.183, 19.891], [-7.18, 1.617, 19.891], [-11.446, -7.084, 19.891], [-11.536, -1.283, 19.891], [-15.893, -4.183, 19.891], [-4.956, 0.167, 19.891], [-9.312, -2.733, 19.891], [-4.91, -2.733, 19.891], [-18.026, -8.534, 19.891], [-13.669, -5.634, 19.891], [-9.267, -5.634, 19.891], [-9.358, 0.167, 19.891], [-13.624, -8.534, 19.891], [-13.715, -2.733, 19.891], [-13.578, -11.434, 19.891], [-4.509, 1.617, 22.107], [-8.866, -1.283, 22.107], [-4.464, -1.283, 22.107], [-17.58, -7.084, 22.107], [-13.223, -4.183, 22.107], [-8.821, -4.183, 22.107], [-8.912, 1.617, 22.107], [-13.178, -7.084, 22.107], [-8.775, -7.084, 22.107], [-13.132, -9.984, 22.107], [-15.311, -11.434, 22.107], [-6.642, -2.733, 22.107], [-6.733, 3.067, 22.107], [-15.356, -8.534, 22.107], [-10.999, -5.634, 22.107], [-11.09, 0.167, 22.107], [-6.688, 0.167, 22.107], [-10.954, -8.534, 22.107], [-11.045, -2.733, 22.107], [-15.402, -5.634, 22.107]]}, "run_times": ["search of a film's placings with PET-MAD (161 atoms): 137 s on 16 vCPUs (AMD EPYC).", "r²SCAN+rVV10 relaxation of a slab, 5 runs (80 to 161 atoms): 213 to 2,453 s each on 16 vCPUs (Intel Xeon)."]}